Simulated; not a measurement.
{"formula": "Cr2RhIr", "space_group": "Cmmm", "property": "relaxed structure and formation energy", "method": {"name": "r²SCAN", "program": "dft", "known_error": "On magnetic metals in our tests, it missed measured formation enthalpies by 0.08 eV per atom and volumes by 2% on average. Its competing phases and elements may have used any of our builds. Put on one zero, their energies agreed within 0.13 meV per atom in nine of ten, but about one magnetic run in fifty ended in another state."}, "notes": ["A learned potential took the relaxation's first steps, and DFT finished it. No distortion of lower symmetry was looked for, except any that an order of spins or orbitals brings, so the crystal may be unstable against one.", "In our tests the cohesive energies of 22 transition metals missed by 0.4 eV per atom on average, and a compound carries its elements' errors in proportion.", "The states at the Fermi level are averaged over about 0.1 eV.", "The formation energy is relative to antiferromagnetic bcc Cr, fcc Rh and fcc Ir.", "r²SCAN puts the magnetic metals Cr, Fe and Co too low in energy beside many of their compounds, so one that has been made can seem unstable, most of all where that element is among its competing phases. In our tests, the formation energies of CoSb, Co₂P, Zr₂Co, HfCo₂, FeGe, FeSi and Cr₃Si lay about 0.1 to 0.2 eV per atom above measured ones, but those of Pt's alloys with Cr or Fe (CrPt₃, FePt, FePt₃ and Fe₃Pt) lay about as far below.", "r²SCAN can give a metal moments that are too large, or that the real one lacks, and can choose the wrong order.", "r²SCAN's large moments on Cr made several metals' volumes over 5% too large in our tests."], "values": {"formation_energy_eV_per_atom": -0.198, "energy_above_hull_meV_per_atom": 9, "cohesive_energy_eV_per_atom": 5.08, "band_gap_eV": 0.0, "states_at_fermi_level_per_eV_per_atom": 1.08, "unenhanced_sommerfeld_coefficient_mJ_per_K2_per_mol_of_atoms": 2.55, "density_g_per_cm3": 12.17, "volume_Å3_per_atom": 13.61, "magnetic_order": "antiferromagnetic", "kind_of_order_is_decided_in_this_method": true, "net_moment_μB_per_formula_unit": 0.0, "formation_energy_with_spin_orbit_eV_per_atom": -0.198, "band_gap_with_spin_orbit_eV": 0.0, "states_at_fermi_level_with_spin_orbit_per_eV_per_atom": 1.09, "dimensions_of_bonding": 3, "is_polar": false, "nearest_neighbours_Å": {"Cr–Ir": 2.66, "Cr–Rh": 2.66}, "neighbours": {"Cr": "4 Ir at 2.66 Å, 4 Rh at 2.66 Å and 4 Cr at 2.72 Å [cuboctahedron]", "Rh": "8 Cr at 2.66 Å, 2 Rh at 2.72 Å and 2 Ir at 2.72 Å [cuboctahedron]", "Ir": "8 Cr at 2.66 Å, 2 Ir at 2.72 Å and 2 Rh at 2.72 Å [cuboctahedron]"}, "lowest_mixture_of_other_formulas": [{"formula": "CrIr", "space_group": "Cmmm", "share_of_atoms": 0.5, "formation_energy_eV_per_atom": -0.253, "structure_is_by_analogy": true}, {"formula": "CrRh", "space_group": "Pmma", "share_of_atoms": 0.5, "formation_energy_eV_per_atom": -0.159, "structure_is_by_analogy": true}], "energy_above_that_mixture_meV_per_atom": 9}, "structure": {"cell": {"a": 5.439, "b": 7.368, "c": 2.718}, "sites": [["Cr", "4e", 0.25, 0.25, 0], ["Rh", "2c", 0.5, 0, 0.5], ["Ir", "2d", 0, 0, 0.5]], "relaxed_in": "r²SCAN", "before_relaxation": {"source": "a calculated one from the Alexandria database", "space_group": "Cmmm", "cell": {"a": 5.319, "b": 7.385, "c": 2.661}, "sites": [["Cr", "4e", 0.25, 0.25, 0], ["Rh", "2c", 0.5, 0, 0.5], ["Ir", "2d", 0, 0, 0.5]]}}, "notes_on_the_results": {"notes": ["The values with spin–orbit coupling rest on a further run, with no atom moved and the spins started along c. All the others leave it out. The coupling's change in the states at the Fermi level is only rough, above all near a band's edge, since its tetrahedra aren't corrected for the bands' curvature.", "The hull is built from a list of measured and predicted phases of these elements, in the same method. Most of those were relaxed by a learned potential and then loosely by DFT, which in a few left the potential's cell as it was. Where a further search of such a phase's structure and magnetic order ended lower and lowers the hull, that result counts.", "Another structure of this formula, one built by analogy with a form of Mn₂RhIr, in space group I4/mmm, is level with the crystal, and has nearly the same volume."]}, "run_times": {"relaxation_and_ground_state": ["The learned potential PET-OMat, first guess at the structure, which DFT may not use (4 atoms): 8 s on 4 vCPUs (AMD EPYC).", "r²SCAN single point, 19 runs: from 9 s (4 atoms, 225 k-points, spin-polarised) to 37 s (8 atoms, 432 k-points, spin-polarised, light settings) on 4 vCPUs (Intel Xeon), summing to 7.6 min.", "r²SCAN single point, 2 runs (spin-polarised): 17 s (16 atoms, 196 k-points, light settings) and 26 s (8 atoms, 10×10×10 k-mesh) on 16 vCPUs (Intel Xeon).", "r²SCAN relaxation, 6 runs (spin-polarised): from 7 s (4 atoms, 686 k-points, 5 steps) to 42 s (4 atoms, 3,744 k-points, 6 steps) on 16 vCPUs, summing to 2.3 min.", "r²SCAN relaxation, 2 runs (4 atoms, 686 k-points): 11 s (2 steps) and 15 s (7 steps) on 4 vCPUs (Intel Xeon).", "r²SCAN single point with band energies (8 atoms, 10×10×10 k-mesh, bands at 326 k-points, spin-polarised): 54 s on 16 vCPUs (Intel Xeon).", "r²SCAN single point with density of states (8 atoms, 6×6×6 k-mesh, 12×12×12 k-mesh for the density of states, spin-polarised): 16 s on 16 vCPUs (Intel Xeon).", "r²SCAN+SOC single point with density of states (8 atoms, 6×6×6 k-mesh, 12×12×12 k-mesh for the density of states): 38 s on 16 vCPUs (Intel Xeon).", "Together these used 1.8 vCPU-hours."]}}